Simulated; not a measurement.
{"material": "amorphous B₀.₇Hf₀.₃O₁.₆₅ on GaN", "family": "amorphous insulators on GaN and silicon carbide", "design": {"channel": "GaN", "host": "B", "guest": "Hf", "share": 0.3, "nitrogen": 0}, "what": "one cell of amorphous B₀.₇Hf₀.₃O₁.₆₅", "formula": "Hf13B30O71", "method": "Quenched from the melt with the learned potential PET-MAD, which also gave the vibrations, and relaxed with its cell in r²SCAN (our DFT code). The gap with vibrations is from one snapshot, so its difference from the gap at rest is noisy. A gap is at Γ. It passes over one filled level for every 20 anions, and up to as many empty ones that are spread over fewer than ten atoms. The optical permittivity is from r²SCAN in VASP.", "check_against_measurements": {"summary": "Barriers for holes were compared with 18 photoemission values from three groups, mostly of simple oxides on GaN. A change of insulator within one group's values was 0.63 eV off, against 1.03 eV for predicting no change, but among the metal oxides alone it was hardly better than predicting no change. Barriers for electrons failed the same check (1.6 eV off, no better than no change), and oxynitrides, the interface's own dipole and the other properties are unchecked.", "properties": {"barrier for holes": {"bar": "missed, with an error in a change of 0.63 eV, where 0.5 was allowed and predicting no change gives 1.03", "least_change_taken_as_resolved": "0.65 eV"}}, "failed": {"barrier for electrons": "an error in a change of 1.63 eV, against a bar of 0.50 and 1.60 for predicting no change"}}, "caveats": ["The hybrid's gaps of these glasses can miss those of real films by about 2 eV either way. Silica's is 9.9 eV against a measured 8.9 (Afanas'ev and Stesmans, 2000), and MgO's barriers on GaN are 2.3 eV for holes and 0.1 for electrons, against a measured 1.2 and 2.8 (Supardan and colleagues, 2019)."], "caution": "Some of these results are doubtful; see the notes after them.", "quench_ps": 13.8, "partly_crystallised": false, "density_g_cm3": 4.3, "optical_permittivity_zz": 2.665, "gap_ev": {"r2scan": 5.278, "hse06": 6.501, "dielectric_dependent_pbe0": 8.587, "dielectric_dependent_pbe0_with_vibrations": 8.303}, "cations": {"B": {"anions_around": 3.0, "median_bond_angstrom": 1.372}, "Hf": {"anions_around": 6.0, "median_bond_angstrom": 2.106}}, "largest_force_left_ev_angstrom": 0.034, "structure_from_learned_potential": {"lattice_angstrom": [[11.472, 0.0, 0.0], [0.0, 11.472, 0.0], [0.0, 0.0, 11.472]], "sites_fractional": [["O", 0.0346, 0.5492, 0.6115], ["O", 0.3271, 0.3435, 0.6335], ["O", 0.2067, 0.9636, 0.8062], ["B", 0.3737, 0.2902, 0.5366], ["O", 0.5385, 0.9708, 0.6164], ["Hf", 0.7244, 0.2283, 0.9808], ["B", 0.8005, 0.7151, 0.8542], ["O", 0.8989, 0.1574, 0.9488], ["Hf", 0.657, 0.5825, 0.2923], ["Hf", 0.1773, 0.9213, 0.2601], ["O", 0.6096, 0.1067, 0.4075], ["O", 0.0467, 0.8868, 0.6969], ["O", 0.0929, 0.2477, 0.0043], ["O", 0.1439, 0.6842, 0.8154], ["O", 0.3943, 0.4186, 0.1971], ["Hf", 0.2965, 0.5642, 0.202], ["B", 0.6343, 0.6858, 0.7122], ["Hf", 0.2751, 0.6662, 0.9219], ["O", 0.7219, 0.8839, 0.5706], ["B", 0.6195, 0.8839, 0.6289], ["O", 0.5873, 0.4142, 0.2769], ["B", 0.315, 0.9219, 0.8298], ["B", 0.9168, 0.5574, 0.3793], ["B", 0.038, 0.3145, 0.7104], ["O", 0.6892, 0.7755, 0.2587], ["O", 0.7056, 0.0401, 0.9957], ["O", 0.686, 0.6471, 0.8156], ["O", 0.1798, 0.6265, 0.0621], ["B", 0.4297, 0.96, 0.6677], ["O", 0.0209, 0.9409, 0.8946], ["O", 0.7763, 0.2384, 0.1444], ["O", 0.3017, 0.2448, 0.449], ["B", 0.4805, 0.3571, 0.2459], ["O", 0.3361, 0.824, 0.8917], ["O", 0.7616, 0.3971, 0.9715], ["O", 0.0663, 0.885, 0.136], ["Hf", 0.8868, 0.9188, 0.6017], ["O", 0.9587, 0.7691, 0.5288], ["B", 0.0008, 0.2032, 0.9755], ["O", 0.1065, 0.0727, 0.2953], ["O", 0.3815, 0.1348, 0.0166], ["B", 0.0599, 0.1789, 0.2963], ["O", 0.8789, 0.7096, 0.7584], ["O", 0.3764, 0.3195, 0.9238], ["O", 0.8622, 0.9113, 0.093], ["Hf", 0.8618, 0.1758, 0.6602], ["B", 0.4402, 0.2328, 0.9754], ["B", 0.4108, 0.0646, 0.1059], ["B", 0.7093, 0.0975, 0.3418], ["O", 0.1535, 0.3634, 0.5251], ["O", 0.3074, 0.7684, 0.4757], ["O", 0.9515, 0.3609, 0.6342], ["B", 0.6454, 0.5033, 0.5908], ["O", 0.9991, 0.6438, 0.3701], ["B", 0.5199, 0.6943, 0.0859], ["B", 0.8409, 0.2169, 0.238], ["O", 0.338, 0.9241, 0.6011], ["O", 0.8332, 0.6314, 0.9523], ["O", 0.7726, 0.8255, 0.8908], ["O", 0.723, 0.2647, 0.5762], ["O", 0.9065, 0.0702, 0.5319], ["O", 0.626, 0.6178, 0.6161], ["O", 0.4078, 0.6533, 0.075], ["O", 0.9468, 0.724, 0.1026], ["B", 0.0133, 0.7512, 0.4209], ["B", 0.1899, 0.2899, 0.4373], ["O", 0.823, 0.5578, 0.3069], ["O", 0.3294, 0.0214, 0.1848], ["O", 0.7315, 0.2515, 0.7767], ["O", 0.5329, 0.8945, 0.3309], ["O", 0.1437, 0.3659, 0.729], ["Hf", 0.6745, 0.926, 0.1313], ["O", 0.5231, 0.4682, 0.9059], ["B", 0.4099, 0.4317, 0.8981], ["O", 0.1392, 0.4863, 0.1946], ["Hf", 0.852, 0.973, 0.9173], ["O", 0.6521, 0.4707, 0.4769], ["O", 0.9562, 0.2045, 0.241], ["Hf", 0.0312, 0.6997, 0.6917], ["O", 0.4839, 0.2449, 0.289], ["O", 0.9904, 0.5348, 0.0482], ["O", 0.8369, 0.0215, 0.7423], ["Hf", 0.4558, 0.0465, 0.3209], ["O", 0.3137, 0.588, 0.3724], ["B", 0.591, 0.7914, 0.3267], ["O", 0.6082, 0.6031, 0.113], ["O", 0.0087, 0.2081, 0.7472], ["B", 0.9245, 0.6324, 0.0331], ["O", 0.4891, 0.282, 0.5277], ["B", 0.2104, 0.3627, 0.6317], ["O", 0.5497, 0.6901, 0.3755], ["O", 0.5588, 0.8029, 0.0704], ["O", 0.9213, 0.4664, 0.4582], ["O", 0.6553, 0.4282, 0.6857], ["O", 0.3295, 0.5139, 0.8693], ["B", 0.9597, 0.8425, 0.1117], ["B", 0.9762, 0.4607, 0.5633], ["B", 0.3222, 0.8851, 0.4906], ["B", 0.0929, 0.9308, 0.8031], ["O", 0.7726, 0.2045, 0.3449], ["B", 0.6942, 0.316, 0.6831], ["O", 0.0778, 0.8373, 0.3765], ["O", 0.738, 0.0137, 0.269], ["Hf", 0.6695, 0.5307, 0.9559], ["O", 0.2763, 0.755, 0.2656], ["O", 0.5563, 0.2421, 0.9907], ["O", 0.1137, 0.2703, 0.3518], ["Hf", 0.6196, 0.2967, 0.4197], ["B", 0.0968, 0.5447, 0.1028], ["O", 0.4109, 0.9801, 0.7818], ["O", 0.5937, 0.7961, 0.7073], ["B", 0.3007, 0.7059, 0.3731], ["O", 0.3152, 0.9643, 0.4002], ["O", 0.5238, 0.0433, 0.1498]]}, "structure_after_r2scan": {"lattice_angstrom": [[11.539, -0.405, -0.321], [-0.405, 10.919, 0.457], [-0.321, 0.457, 11.629]], "sites_fractional": [["O", 0.0703, 0.5994, 0.5736], ["O", 0.3513, 0.3432, 0.604], ["O", 0.2248, 0.9976, 0.8148], ["B", 0.3745, 0.2755, 0.5138], ["O", 0.5297, 0.9731, 0.6101], ["Hf", 0.7314, 0.2319, 0.974], ["B", 0.8479, 0.7026, 0.8266], ["O", 0.913, 0.1668, 0.9693], ["Hf", 0.607, 0.5429, 0.2916], ["Hf", 0.1612, 0.9208, 0.2548], ["O", 0.6003, 0.0901, 0.3773], ["O", 0.0555, 0.9102, 0.7245], ["O", 0.1053, 0.2801, 0.0236], ["O", 0.1929, 0.7094, 0.8075], ["O", 0.4155, 0.4336, 0.244], ["Hf", 0.3015, 0.5729, 0.2344], ["B", 0.649, 0.6811, 0.6947], ["Hf", 0.2962, 0.6896, 0.9444], ["O", 0.7198, 0.9143, 0.5857], ["B", 0.614, 0.8917, 0.6299], ["O", 0.5914, 0.3491, 0.283], ["B", 0.3299, 0.9533, 0.844], ["B", 0.8643, 0.5903, 0.3958], ["B", 0.0814, 0.3592, 0.7175], ["O", 0.6236, 0.7518, 0.2404], ["O", 0.7189, 0.0294, 0.9836], ["O", 0.7235, 0.6423, 0.7869], ["O", 0.1921, 0.6412, 0.0728], ["B", 0.4247, 0.9648, 0.6625], ["O", 0.0473, 0.9724, 0.9149], ["O", 0.7654, 0.2299, 0.1425], ["O", 0.2885, 0.2427, 0.4326], ["B", 0.4689, 0.3251, 0.2512], ["O", 0.3492, 0.8684, 0.9339], ["O", 0.7561, 0.4133, 0.9796], ["O", 0.0319, 0.8677, 0.1499], ["Hf", 0.8831, 0.9375, 0.645], ["O", 0.9529, 0.8131, 0.5495], ["B", 0.0142, 0.2242, 0.9962], ["O", 0.1244, 0.0913, 0.2567], ["O", 0.3789, 0.1141, 0.9939], ["B", 0.0573, 0.1792, 0.281], ["O", 0.9354, 0.6637, 0.7627], ["O", 0.387, 0.3228, 0.9251], ["O", 0.8358, 0.8563, 0.0825], ["Hf", 0.8968, 0.2129, 0.6818], ["B", 0.4459, 0.2212, 0.9599], ["B", 0.3982, 0.0271, 0.0808], ["B", 0.7017, 0.0772, 0.3229], ["O", 0.1538, 0.338, 0.5324], ["O", 0.2708, 0.7619, 0.4954], ["O", 0.9833, 0.4099, 0.6533], ["B", 0.6276, 0.4973, 0.5799], ["O", 0.9161, 0.7056, 0.3792], ["B", 0.5332, 0.6704, 0.0812], ["B", 0.8374, 0.205, 0.2331], ["O", 0.3253, 0.93, 0.6006], ["O", 0.8511, 0.647, 0.9493], ["O", 0.8409, 0.8334, 0.8195], ["O", 0.7406, 0.2727, 0.5884], ["O", 0.9253, 0.1, 0.5688], ["O", 0.6312, 0.6198, 0.5961], ["O", 0.4186, 0.669, 0.1048], ["O", 0.9357, 0.6728, 0.1347], ["B", 0.981, 0.7927, 0.4383], ["B", 0.1771, 0.2779, 0.4387], ["O", 0.7746, 0.5549, 0.3227], ["O", 0.3153, 0.9855, 0.1609], ["O", 0.7579, 0.2727, 0.7867], ["O", 0.4997, 0.8639, 0.3475], ["O", 0.1947, 0.4073, 0.7119], ["Hf", 0.6622, 0.9068, 0.1107], ["O", 0.5348, 0.4854, 0.8776], ["B", 0.4231, 0.4446, 0.9021], ["O", 0.1525, 0.4722, 0.1944], ["Hf", 0.8761, 0.9736, 0.9297], ["O", 0.6165, 0.4563, 0.4718], ["O", 0.9502, 0.1898, 0.2248], ["Hf", 0.0727, 0.7273, 0.6869], ["O", 0.4292, 0.2087, 0.2434], ["O", 0.0123, 0.5279, 0.0305], ["O", 0.8511, 0.0572, 0.7705], ["Hf", 0.4389, 0.0257, 0.2982], ["O", 0.2645, 0.5697, 0.4029], ["B", 0.5336, 0.7598, 0.3136], ["O", 0.5954, 0.5622, 0.1098], ["O", 0.0489, 0.2486, 0.7683], ["B", 0.9343, 0.6134, 0.0358], ["O", 0.483, 0.2379, 0.5034], ["B", 0.2378, 0.3673, 0.6159], ["O", 0.4818, 0.6441, 0.3441], ["O", 0.5938, 0.7582, 0.0133], ["O", 0.8966, 0.5045, 0.4848], ["O", 0.6374, 0.4175, 0.6777], ["O", 0.3477, 0.5326, 0.9091], ["B", 0.9337, 0.7991, 0.1288], ["B", 0.9869, 0.5091, 0.5664], ["B", 0.3016, 0.8855, 0.4947], ["B", 0.1103, 0.9608, 0.8227], ["O", 0.7812, 0.1796, 0.3426], ["B", 0.7049, 0.3216, 0.6888], ["O", 0.0684, 0.8614, 0.3897], ["O", 0.7207, 0.9922, 0.2528], ["Hf", 0.6748, 0.5552, 0.9516], ["O", 0.249, 0.7487, 0.2872], ["O", 0.563, 0.2233, 0.9648], ["O", 0.0867, 0.2591, 0.3637], ["Hf", 0.6352, 0.2649, 0.4406], ["B", 0.1139, 0.5388, 0.1001], ["O", 0.422, 0.9903, 0.7738], ["O", 0.5912, 0.7845, 0.6991], ["B", 0.2587, 0.6927, 0.3997], ["O", 0.3022, 0.9649, 0.3962], ["O", 0.5084, 0.9953, 0.1271]]}, "notes_on_the_results": {"known_limit": "Against 12 measured cases on GaN and SiC, ten of this method's conduction edges were within about 0.8 eV, as often high as low. MgO's was about 3 eV too low, and that of an oxide of Al and Ti 1.5 eV too high. So a change in the barrier for electrons between insulators was no better than predicting none. "}, "run_times": ["r²SCAN and HSE06 on the channel's crystal in our DFT code (4 atoms): 11 s on 16 vCPUs (Intel Xeon).", "melt, quench and vibrations of the glass with PET-MAD, 6 runs (114 atoms): 2,106 to 2,471 s each on 4 vCPUs (AMD EPYC).", "r²SCAN relaxation of the glass in our DFT code, 6 runs (114 atoms): 298 to 547 s each on 16 vCPUs (AMD EPYC).", "levels of the glass in our DFT code, once with HSE06 and twice with dielectric-dependent PBE0, 6 runs (114 atoms): 301 to 802 s each on 16 vCPUs (AMD EPYC, Intel Xeon).", "melt and quench of the insulator on the channel with PET-MAD, 10 runs (299 atoms): 786 to 2,031 s each on 16 vCPUs (AMD EPYC, Intel Xeon).", "r²SCAN relaxation of the stack in our DFT code, 10 runs (389 atoms): 421 to 1,405 s each on 16 vCPUs (AMD EPYC, Intel Xeon)."]}